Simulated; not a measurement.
{"formula": "MgTiPd2Al2", "space_group": "P-3m1", "property": "plasma frequency and Fermi velocity", "method": {"name": "r²SCAN", "program": "The DFT code and BoltzTraP2 26.3.1", "known_error": "In our tests on 28 metals, its plasma frequencies missed the measured ones by 13% in the median and were mostly too high, most of all in the magnets Fe and FeSn, at 1.7 and 2.6 times the measured."}, "notes": ["BoltzTraP2 interpolated the bands from 780 irreducible k-points. The sums over the Fermi surface are at 300 K, without spin–orbit coupling, averaged over magnetic domains. The plasma frequency is Drude's, unscreened. All electrons are taken to have one mean free path λ, which isn't calculated. Correlations that make electrons heavier are left out.", "These are the figures of the magnetic order that is given, and can change much with that order."], "caution": "The crystal's structure or ground state is in some doubt; see the notes after the results.", "values": {"plasma_frequency_eV": 3.9, "rms_fermi_velocity_1e5_m_per_s": 3.98, "resistivity_times_mean_free_path_1e-16_ohm_m2": 14.0, "lowest_plasma_frequency_eV": 3.54, "highest_plasma_frequency_eV": 4.53, "resistivity_times_mean_free_path_along_best_axis_1e-16_ohm_m2": 11.0, "resistivity_times_mean_free_path_along_worst_axis_1e-16_ohm_m2": 16.2}, "structure": {"cell": {"a": 4.374, "c": 5.759}, "sites": [["Mg", "1a", 0, 0, 0], ["Ti", "1b", 0, 0, 0.5], ["Pd", "2d", "1/3", "2/3", 0.2551], ["Al", "2d", "1/3", "2/3", 0.7339]], "relaxed_in": "r²SCAN", "starting_structure": "a calculated one from the Alexandria database"}, "ground_state": {"method": "r²SCAN", "program": "dft", "energy_above_hull_meV_per_atom": 96, "magnetic_order": "antiferromagnetic", "kind_of_order_is_decided_in_this_method": false}, "notes_on_the_results": {"notes": ["The plasma frequency is 3.54 eV in the ab plane and 4.53 along c, with a root mean square of 3.90. On their own k-mesh, these sums have 0.58 states per eV and atom at the Fermi level.", "The resistivity times λ is 16.2 × 10⁻¹⁶ Ω m² in the ab plane and 11.0 along c, with a harmonic mean of 14.0.", "The remaining notes are on the crystal's structure and ground state.", "The magnetic order is undecided, since the lowest states are too close to rank with confidence. Only some starts reach its moments, and DFT often gives such a metal moments that the real one lacks, so this one's may not be real."]}, "run_times": {"this_property": ["r²SCAN single point with band energies, 6 runs (12 atoms, 486 k-points, spin-polarised): from 17 s (bands at 299 k-points) to 56 s (bands at 390 k-points) on 16 vCPUs, summing to 3.2 min.", "BoltzTraP2, band interpolation and Boltzmann transport, 3 runs (12 atoms, 18 bands): from 7 s (110 irreducible k-points) to 10 s (780 irreducible k-points) on 4 vCPUs (Intel Xeon), summing to 24 s.", "Together these used 53 vCPU-minutes."]}}